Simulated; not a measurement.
{"formula": "Ag3SbSe2S2", "space_group": "C2", "property": "Seebeck coefficient against doping and temperature", "of": {"carriers": "holes"}, "method": {"name": "Boltzmann equation at a constant relaxation time, on r²SCAN's bands with spin–orbit coupling and without rVV10", "program": "The DFT code and BoltzTraP2 26.3.1", "known_error": "In our tests on 18 doped crystals with gaps under 1 eV in r²SCAN, it missed 76 measured coefficients by 24 μV/K in the median, and nine in ten by under 100."}, "notes": ["BoltzTraP2 interpolated the bands from 312 k-points that symmetry leaves distinct, and misses further points near the edges by about 2 meV.", "The undoped values hang on the gap, and the coefficient above all on the assumption that electrons and holes have the same relaxation time. At 300 K they hold only for a perfect crystal, since a real one's defects can outnumber so few carriers. At 300 K the coefficient can be tens of μV/K off, since the sums count no state over 18 kT from the Fermi level.", "Each mass is that of one parabolic band with as many holes and the same conductivity or Seebeck coefficient. Those are of the holes alone, and count the undoped crystal's own among them.", "The values without an axis are for grains of all orientations side by side. In so low a symmetry the axes are the conductivity's principal ones, which are found anew at each doping and temperature.", "While one sign of carrier conducts, the coefficient depends on how the relaxation time changes with energy, and not on its length. The second set of values has scattering in proportion to the density of states, which in doped crystals missed measurements by more, nearly always falling short, and sometimes had the wrong sign.", "Doping only moves the Fermi level in the static crystal's bands, which is crude at 10²¹ per cm³. Phonon drag and polarons are left out, and whether the crystal can be so doped or so heated isn't calculated.", "The remaining notes are on the crystal's structure and ground state.", "r²SCAN+rVV10 puts Cu's and Ag's filled d levels too high, so such a compound's gap is typically 0.6 to 1.1 eV too narrow, and can close."], "caution": "Some of these results are doubtful; see the notes after them.", "structure": {"cell": {"a": 12.639, "b": 5.698, "c": 6.149, "beta": 118.61}, "sites": [["Ag", "2a", 0, 0, 0], ["Ag", "4c", 0.2191, 0.3434, 0.2694], ["Sb", "2b", 0, 0.4438, 0.5], ["Se", "4c", 0.1435, 0.169, 0.8354], ["S", "4c", 0.1099, 0.6717, 0.3511]], "relaxed_in": "r²SCAN+rVV10", "starting_structure": "a calculated one from the Open Quantum Materials Database"}, "values": {"net_doping_per_cm3": [1e+18, 1e+19, 1e+20, 1e+21], "seebeck_coefficient_microvolt_per_K": {"300 K": [448, 257, 119, 77], "600 K": [562, 416, 243, 127], "900 K": [-99, 405, 322, 162]}, "seebeck_coefficient_with_scattering_by_density_of_states_microvolt_per_K": {"300 K": [367, 177, 30, -12], "600 K": [195, 286, 109, -1], "900 K": [-322, -113, 171, 35]}, "seebeck_coefficient_by_axis_microvolt_per_K": {"best conducting": {"300 K": [438, 246, 99, 61], "600 K": [543, 384, 210, 106], "900 K": [-62, 393, 293, 144]}, "second": {"300 K": [474, 286, 154, 86], "600 K": [602, 459, 280, 136], "900 K": [-64, 438, 344, 168]}, "third": {"300 K": [471, 284, 160, 99], "600 K": [555, 478, 302, 160], "900 K": [-222, 368, 372, 198]}}, "conductivity_over_relaxation_time_1e18_per_ohm_m_s": {"300 K": [0.056, 0.54, 4.1, 24], "600 K": [0.036, 0.34, 3.0, 20], "900 K": [0.17, 0.26, 2.2, 17]}, "conductivity_over_relaxation_time_by_axis_1e18_per_ohm_m_s": {"best conducting": {"300 K": [0.12, 1.2, 8.0, 31], "600 K": [0.066, 0.62, 5.2, 27], "900 K": [0.23, 0.4, 3.3, 22]}, "second": {"300 K": [0.035, 0.35, 3.3, 29], "600 K": [0.031, 0.3, 2.9, 24], "900 K": [0.16, 0.26, 2.3, 19]}, "third": {"300 K": [0.012, 0.12, 1.1, 11], "600 K": [0.012, 0.11, 1.1, 9.9], "900 K": [0.11, 0.12, 0.93, 8.6]}}, "undoped_seebeck_coefficient_microvolt_per_K": {"300 K": -384, "600 K": -250, "900 K": -191}, "undoped_seebeck_coefficient_with_scattering_by_density_of_states_microvolt_per_K": {"300 K": -864, "600 K": -467, "900 K": -311}, "undoped_seebeck_coefficient_by_axis_microvolt_per_K": {"best conducting": {"300 K": -158, "600 K": -179, "900 K": -160}, "second": {"300 K": -546, "600 K": -251, "900 K": -167}, "third": {"300 K": -800, "600 K": -411, "900 K": -282}}, "undoped_conductivity_over_relaxation_time_1e18_per_ohm_m_s": {"300 K": 2.3e-05, "600 K": 0.016, "900 K": 0.19}, "undoped_conductivity_over_relaxation_time_by_axis_1e18_per_ohm_m_s": {"best conducting": {"300 K": 3.8e-05, "600 K": 0.023, "900 K": 0.26}, "second": {"300 K": 1.9e-05, "600 K": 0.014, "900 K": 0.18}, "third": {"300 K": 1.3e-05, "600 K": 0.01, "900 K": 0.13}}, "undoped_carriers_of_each_sign_per_cm3": {"300 K": 120000000000000.0, "600 K": 1.1e+17, "900 K": 1.7e+18}, "fermi_level_below_the_valence_band_top_eV": {"300 K": [-0.07, 0.0, 0.09, 0.22], "600 K": [-0.22, -0.1, 0.03, 0.19], "900 K": [-0.36, -0.24, -0.06, 0.15]}, "conductivity_mass_in_electron_masses": {"300 K": [0.51, 0.52, 0.68, 1.2], "600 K": [0.81, 0.83, 0.93, 1.4], "900 K": [1.2, 1.2, 1.3, 1.7]}, "seebeck_mass_in_electron_masses": {"300 K": [0.7, 0.72, 0.96, 2.7], "600 K": [1.2, 1.3, 1.5, 2.4], "900 K": [1.8, 1.8, 1.9, 2.3]}, "highest_power_factor_over_relaxation_time_1e10_W_per_m_K2_s": {"300 K": 14, "600 K": 32, "900 K": 44}, "doping_at_that_power_factor_per_cm3": {"300 K": 1e+21, "600 K": 1e+21, "900 K": 1e+21}, "seebeck_coefficient_at_that_power_factor_microvolt_per_K": {"300 K": 77, "600 K": 127, "900 K": 162}, "with_a_coefficient_of_at_least_100_microvolt_per_K": {"highest_power_factor_over_relaxation_time_1e10_W_per_m_K2_s": {"300 K": 7.5}, "doping_at_that_power_factor_per_cm3": {"300 K": 2e+20}, "seebeck_coefficient_at_that_power_factor_microvolt_per_K": {"300 K": 101}}, "gap_of_these_bands_eV": 0.56}, "ground_state": {"method": "r²SCAN+rVV10", "program": "dft", "energy_above_hull_meV_per_atom": 42, "magnetic_order": "none"}, "notes_on_the_results": {"notes": ["The undoped crystal's own electrons and holes change the coefficient by 10 μV/K or more up to 10¹⁸ per cm³ at 600 K and up to 10¹⁹ at 900 K, and the second set's often at heavier doping and lower temperature too. Those values, of which some even have their sign reversed, hang on the gap, and on giving electrons and holes the same relaxation time. r²SCAN usually makes a gap too narrow. HSE06 gives these bands a gap of 1.07 eV.", "The bands have a gap of 0.56 eV, against a gap of 0.56 eV without spin–orbit coupling.", "Within 0.3 eV of their top, the valence bands have maxima at Γ (one valley), at a point near k = (0, 0.39, 0.5) (2 valleys, with one spin, 0.16 eV lower), at a point near k = (0.19, 0, −0.11) (2 valleys, with one spin, 0.19 eV lower), at a point near k = (0, 0.39, 0.5) (2 valleys, with one spin, 0.20 eV lower) and further off at other points. Here k is in the reciprocal axes of the conventional cell. Valleys with a barrier of under 15 meV between them count as one. Where the coupling parts the spins, a valley that is named for a point may lie beside it.", "The highest power factor is sought among the dopings of 10¹⁷ to 10²¹ per cm³ that give the coefficient the carriers' own sign, and leave the Fermi level within 0.5 eV of the gap. At 300, 600 and 900 K it is still rising at one of those limits. At 300 K its coefficient is under 100 μV/K in size, so the carriers' own conduction of heat would leave a poor thermoelectric.", "The remaining notes are on the crystal's structure and ground state.", "The crystal's relaxation moved far from the starting structure."]}, "run_times": {"this_property": ["r²SCAN single point, 2 runs (8 atoms): 22 s (200 k-points) and 46 s (48 k-points) on 4 vCPUs.", "r²SCAN single point with band energies (8 atoms, 120 k-points, bands at 172 k-points): 19 s on 16 vCPUs (AMD EPYC).", "r²SCAN single point with band energies (8 atoms, 120 k-points, bands at 5 k-points): 25 s on 4 vCPUs (AMD EPYC).", "r²SCAN+SOC single point with band energies, 4 runs (8 atoms, 96 k-points): from 27 s (bands at 34 k-points) to 83 s (bands at 131 k-points) on 16 vCPUs (AMD EPYC), summing to 3.1 min.", "BoltzTraP2, band interpolation and Boltzmann transport (8 atoms, 10 bands, 312 irreducible k-points): 15 s on 4 vCPUs (AMD EPYC).", "BoltzTraP2, band interpolation and search for valleys (8 atoms, 10 bands, 312 irreducible k-points): 12 s on 4 vCPUs (AMD EPYC).", "Together these used 62 vCPU-minutes."]}}